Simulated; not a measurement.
{"formula": "AlSnTaO6", "space_group": "P-31c", "property": "orbital make-up of the electronic states", "method": {"name": "r²SCAN, with Löwdin's projections of the states", "program": "our DFT code", "known_error": "In our tests on 61 crystals, our DFT code and VASP agreed within 0.05 eV on a centre and 1 point on a share nine times in ten, but another choice of orbitals often changes a share by 10 to 60% of itself, and typically moves a centre by 0.1 eV, or by 0.3 for an early metal's d and 0.7 for a metal's p."}, "notes": ["Our DFT code projects the states on free atoms' orbitals, made orthogonal by Löwdin's method, and our own script averages over energy, so counts and shares are approximate.", "A shell's centre is the mean energy of the middle 80% of its filled states, over all its element's atoms, and its marks are the means around their 10% and 90% points. Its count includes its share of the bonds, so a formally empty shell has one too.", "What a shell has below the lowest energy that is counted, as in the 2s bands of N, O and F, is left out, so its count can be short.", "Energies are from the valence-band top, and states are counted down to −12 eV, or −17 for Sn 5s. A shell may have gaps between its marks, so its centre is a mean and needn't be a level. Weight in a distant band can pull a mark far out, and the centre too.", "The shares of the highest filled and the lowest empty state are means over any states that are degenerate with them. Those within 0.3 eV can differ, since a flatter band nearby can outweigh that state.", "The rest of the states lies in shells that aren't named, such as most elements' outer s, or in no orbital, as between the atoms. Most metals' empty p shells aren't projected on, so their neighbours' counts and shares take in part of that weight.", "These states are calculated without spin–orbit coupling, which would split Sn 5p and Ta 5d.", "The remaining notes are on the crystal's structure and ground state.", "In a wide-gap oxide of Ti, V, Nb, Ta, Mo or W, the gap in r²SCAN is typically 0 to 15% below the measured edge of absorption, by our tests."], "values": {"filled_shells": {"Al 3p": {"electrons_per_atom": 0.6, "centre_eV": -3.89, "lower_mark_eV": -5.5, "upper_mark_eV": -2.0}, "Sn 5s": {"electrons_per_atom": 0.6, "centre_eV": -6.82, "lower_mark_eV": -7.4, "upper_mark_eV": -4.0}, "Sn 5p": {"electrons_per_atom": 0.9, "centre_eV": -4.31, "lower_mark_eV": -5.8, "upper_mark_eV": -2.2}, "Ta 5d": {"electrons_per_atom": 2.3, "centre_eV": -3.84, "lower_mark_eV": -6.0, "upper_mark_eV": -1.5}, "O 2p": {"electrons_per_atom": 5.0, "centre_eV": -2.5, "lower_mark_eV": -5.4, "upper_mark_eV": -0.5}}, "shares_within_0.3_eV_of_the_valence_band_top_percent": {"O 2p": 97, "Ta 5d": 1, "the rest": 1}, "shares_within_0.3_eV_of_the_conduction_band_bottom_percent": {"Ta 5d": 45, "Sn 5s": 30, "O 2p": 13, "Al 3p": 3, "Sn 5p": 2, "the rest": 8}, "shares_of_the_highest_filled_state_percent": {"O 2p": 99, "the rest": 1}, "shares_of_the_lowest_empty_state_percent": {"Ta 5d": 44, "Sn 5s": 31, "O 2p": 12, "Al 3p": 3, "Sn 5p": 2, "the rest": 8}}, "structure": {"cell": {"a": 4.996, "c": 8.906}, "sites": [["Al", "2c", "1/3", "2/3", 0.25], ["Sn", "2b", 0, 0, 0], ["Ta", "2d", "2/3", "1/3", 0.25], ["O", "12i", 0.0108, 0.35, 0.1327]], "relaxed_in": "r²SCAN", "starting_structure": "a calculated one from the Alexandria database"}, "ground_state": {"method": "r²SCAN", "program": "our DFT code", "energy_above_hull_meV_per_atom": 72, "magnetic_order": "none"}, "run_times": {"this_property": ["Our DFT code, r²SCAN single point with density of states (18 atoms, 108 k-points, 1,183-point k-mesh for the density of states): 13 s on 16 vCPUs (AMD EPYC)."]}}